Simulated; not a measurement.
{"formula": "Mg17IrAl11", "space_group": "Cm", "property": "orbital make-up of the electronic states", "method": {"name": "r²SCAN, with Löwdin's projections of the states", "program": "our DFT code", "known_error": "In our tests on 61 crystals, our DFT code and VASP agreed within 0.05 eV on a centre and 1 point on a share nine times in ten, but another choice of orbitals often changes a share by 10 to 60% of itself, and typically moves a centre by 0.1 eV, or by 0.3 for an early metal's d and 0.7 for a metal's p."}, "notes": ["Our DFT code projects the states on free atoms' orbitals, made orthogonal by Löwdin's method, and our own script averages over energy, so counts and shares are approximate.", "A shell's centre is the mean energy of the middle 80% of its filled states, over all its element's atoms, and its marks are the means around their 10% and 90% points. Its count includes its share of the bonds, so a formally empty shell has one too.", "Energies are from the Fermi level, and states are counted down to −12 eV, or −17 for Al 3p. A shell may have gaps between its marks, so its centre is a mean and needn't be a level. Weight in a distant band can pull a mark far out, and the centre too.", "Densities of states are of both spins, and are converged to about 5%, except beside narrow peaks and in dips. Those at the Fermi level are averaged over about 0.1 eV, so beside a steep edge they take in its tail.", "These states are calculated without spin–orbit coupling, which would split Ir 5d."], "caution": "Some of these results are doubtful; see the notes after them.", "structure": {"cell": {"a": 10.406, "b": 14.75, "c": 8.883, "beta": 125.08}, "sites": [["Mg", "2a", 0, 0, 0], ["Mg", "2a", 0.0018, 0, 0.3662], ["Mg", "2a", 0.3216, 0, 0.0711], ["Mg", "2a", 0.355, 0, 0.707], ["Mg", "2a", 0.6197, 0, 0.6462], ["Mg", "4b", 0.0203, 0.3018, 0.6769], ["Mg", "4b", 0.0513, 0.3622, 0.3645], ["Mg", "4b", 0.2054, 0.2005, 0.0474], ["Mg", "4b", 0.3333, 0.3334, 0.3703], ["Mg", "4b", 0.3438, 0.3452, 0.7491], ["Mg", "4b", 0.4453, 0.158, 0.9615], ["Ir", "2a", 0.8289, 0, 0.5479], ["Al", "2a", 0.6473, 0, 0.2033], ["Al", "4b", 0.0008, 0.182, 0.1754], ["Al", "4b", 0.0869, 0.0905, 0.7229], ["Al", "4b", 0.1888, 0.1826, 0.5507], ["Al", "4b", 0.2283, 0.4083, 0.9969], ["Al", "4b", 0.2787, 0.0897, 0.3584]], "relaxed_in": "r²SCAN", "starting_structure": "a calculated one from the Alexandria database"}, "values": {"filled_shells": {"Ir 5d": {"electrons_per_atom": 8.5, "centre_eV": -2.84, "lower_mark_eV": -4.2, "upper_mark_eV": -1.3}, "Al 3p": {"electrons_per_atom": 3.1, "centre_eV": -3.2, "lower_mark_eV": -6.5, "upper_mark_eV": -0.8}}, "states_at_the_fermi_level_per_eV_per_atom": 0.32, "mean_states_per_eV_per_atom_in_ranges_from_the_fermi_level": {"−1.5 to 0 eV": 0.34, "−0.3 to 0 eV": 0.29, "0 to 0.3 eV": 0.36, "0 to 1.5 eV": 0.39}, "shares_at_the_fermi_level_percent": {"Al 3p": 35, "Ir 5d": 4, "the rest": 61}, "states_at_the_fermi_level_per_eV_per_atom_of_its_element": {"Ir 5d": 0.4, "Al 3p": 0.3}}, "ground_state": {"method": "r²SCAN", "program": "our DFT code", "energy_above_hull_meV_per_atom": 24, "magnetic_order": "none"}, "notes_on_the_results": {"notes": ["Within 1.5 eV of the Fermi level the density of states, per eV and atom and averaged over about 0.1 eV, is highest (0.43) at +0.75 eV. Within 1.5 eV of the Fermi level it is lowest (0.28) at −0.15 eV.", "The rest of the states lies in shells that aren't named, such as most elements' outer s, or in no orbital, as between the atoms. At the Fermi level it is so large that the named shells are a poor description. Most metals' empty p shells aren't projected on, so their neighbours' counts and shares take in part of that weight."]}, "run_times": {"this_property": ["Our DFT code, r²SCAN single point with density of states (29 atoms, 5×5×5 k-mesh, 9×9×9 k-mesh for the density of states): 3.4 min on 16 vCPUs (AMD EPYC)."]}}